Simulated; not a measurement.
{"formula": "Ba2BiTaO6", "space_group": "C2/m", "property": "point defect", "of": {"defect": "K on Ba's site"}, "method": {"name": "r²SCAN supercell at one k-point, searched from several starting structures in PBEsol, relaxed in VASP, given its energies by single points in our DFT code, corrected for its size, and set against HSE06's band edges", "program": "VASP 6.6.1 for the supercells' structures, with our DFT code for their energies, our DFT code for the band edges and the permittivity, and pydefect 0.10.1 for the correction", "known_error": "Twenty-four acceptors' levels were 0.26 eV from measured ones on average, and mostly too deep; formation energies were 0.5 eV off for Schottky and Frenkel pairs, nearly all in halides, and a like calculation of neutral oxygen vacancies was 0.8 eV off. All those tests but the oxygen vacancies' had VASP's energies for the supercells, and not our DFT code's. The cells weren't relaxed again in our DFT code, which would usually change the energies only slightly."}, "notes": ["Charges from +1 to −1 were calculated, in a supercell of 60 atoms whose images lie 10.5 Å apart. There, at one mean-value k-point, away from Γ, VASP relaxed nine defect structures with PBEsol, and then, with r²SCAN, the best at each charge that the defect held. A relaxation stops, often at its first step in the second functional, once it is predicted to gain under 4 meV more in the first or 8 meV in the second, and that gain is counted. One that runs out of steps may have up to 50 meV left. The size correction (after Kumagai and Oba) uses a static permittivity of 86 to 122 by axis.", "This K has no valence electron left to give once the defect's charge is −1, so at +1 the further holes are on the host's atoms. Only the nearest neighbours are listed, so longer bonds may be left out. In such a compound of Bi and Ta, HSE06's gap may be too wide as well as too narrow, and the levels' depths err with it. The edges' error also passes into the formation energies of charged states, and of those with a shallow or localised carrier.", "The remaining notes are on the crystal's structure and ground state.", "With spin–orbit coupling a gap in r²SCAN is usually too narrow, so it needn't be nearer the real one than the gap without."], "caution": "Some of these results are doubtful; see the notes after them.", "structure": {"cell": {"a": 10.462, "b": 6.046, "c": 6.11, "beta": 125.29}, "sites": [["Ba", "4i", 0.2488, 0, 0.7442], ["Bi", "2a", 0, 0, 0], ["Ta", "2d", 0, 0.5, 0.5], ["O", "4i", 0.2712, 0, 0.2073], ["O", "8j", 0.0347, 0.2678, 0.3073]], "relaxed_in": "r²SCAN", "starting_structure": "a calculated one from the Materials Project"}, "values": {"host_band_gap_eV": 3.53, "stable_charges": null, "transition_levels": [{"charges": "0/-1", "above_valence_band_eV": null, "below_conduction_band_eV": null}], "formation_energy_with_fermi_level_at_valence_band_top_eV": {"0": null, "-1": 0.92}, "formation_energy_with_fermi_level_in_mid_gap_eV": -0.84, "growth_for_these_energies": {"favours_the_defect": "most", "chemical_potentials_from_elements_at_0_K_eV": {"K": -2.01, "Ba": -4.87}, "in_equilibrium_with": ["the phases into which the crystal would decompose, in its place", "solid Ba₂Bi₂O₅ from the Materials Project", "solid BaBiO₃ from the Materials Project", "solid KBiO₂ from the Materials Project"]}}, "ground_state": {"method": "r²SCAN", "program": "our DFT code", "energy_above_hull_meV_per_atom": 10, "magnetic_order": "none"}, "notes_on_the_results": {"notes": ["The perfect crystal gains by a distortion that a defect or a carrier set off in another calculation, so it is probably unstable at 0 K, and these numbers are for the undistorted form.", "Aligned by the mean electrostatic potential, HSE06's valence-band top lies 0.50 eV below r²SCAN's, and its conduction-band bottom 0.20 eV above r²SCAN's, whose gap is 2.84 eV with the supercell's settings. These values leave out spin–orbit coupling, which narrows the ground state's gap by 0.59 eV. Unless it is said below, a deep level stays put while those edges move, so its depth changes by that edge's shift.", "The formation energies and levels are from single points in our DFT code with r²SCAN, at the same k-point, on the structures that VASP relaxed: the perfect cell's and the defect's at charges of +1 and −1. The elements' energies are our DFT code's too, as the chemical potentials are. The structures, the spins, the orbitals that decide which states count and the trapped hole's binding are VASP's. So are r²SCAN's own gap and band edges above.", "The level (0/−1) isn't settled: at a charge of 0, the search for a trapped hole found only one that has at most a quarter of its orbital on any one atom, and whose depth this method can't give. Whatever that state's energy, the charges +1 and −1 cross 0.67 eV above the valence-band top and 2.86 eV below the conduction-band bottom, so the acceptor level is at least that deep.", "At a charge of −1, it has 11 O at 2.81 to 3.36 Å, where Ba had 11 O at 2.70 to 3.30 Å. At a charge of +1, it has 12 O at 2.97 to 3.43 Å, where Ba had 12 O at 2.70 to 3.42 Å.", "These energies put the crystal 10 meV per atom above its competing phases of other formulas, which is within the functional's error, so it is taken as level with them, which narrows the chemical potentials' range or fixes them.", "These further numbers aren't settled. At a charge of 0 the search for a trapped hole found one that is bound by 0.24 eV, but only 23% of it lies on its leading atom. The distortion that traps the hole costs 0.89 eV, so that its light would peak at 2.40 eV.", "Whether a charge more positive than 0 is stable isn't known, since that turns on an energy that this method can't give.", "These numbers aren't settled, and are only for information. The charges that came out stable are +1 and −1. With the Fermi level at the valence-band top, the formation energy came out at −0.42 eV at a charge of +1 and 0.92 eV or less at 0. A bound isn't a run's energy, but that of the next charge with a weakly bound carrier added. Counted from the valence-band top, the runs put the level (+1/−1) at 0.67 eV.", "O₂ is taken as no richer than at 1000 K and 1 bar, and all else is at 0 K. With the Fermi level less than 2.61 eV below the conduction-band bottom its energy is below zero, so it would form until it had pushed the Fermi level back.", "The remaining notes are on the crystal's structure and ground state.", "Without spin–orbit coupling, a wide gap in r²SCAN of an oxide of Bi is typically within about 10% of the measured edge of absorption."]}, "run_times": {"this_property": ["Our DFT code, r²SCAN single point, 4 runs: from 7 s (10 atoms, 4×4×4 k-mesh) to 55 s (60 atoms, 1 k-point, charged cell) on 4 vCPUs, summing to 89 s.", "Our DFT code, HSE06 single point with band energies (10 atoms, 4×4×4 k-mesh, bands at 1 k-point): 62 s on 16 vCPUs (AMD EPYC).", "Our DFT code, r²SCAN single point with band energies (10 atoms, 5×5×5 k-mesh, bands at 4 k-points): 13 s on 4 vCPUs (AMD EPYC).", "Our DFT code, r²SCAN DFPT Γ-point phonons, permittivity and Born charges with their ground state (10 atoms, 105 k-points, further k-points of its own for the field's response): 30 s on 16 vCPUs (AMD EPYC).", "Our DFT code, r²SCAN DFPT Γ-point phonons with their ground state (10 atoms, 7×7×7 k-mesh): 33 s on 16 vCPUs (AMD EPYC).", "pydefect, finite-size charge corrections, 18 runs: 2 to 3 s each on 4 vCPUs (Intel Xeon), summing to 37 s.", "Its runs, timed or not, include those on the perfect crystal, and any on an element, but not those behind its hull of competing phases."]}}